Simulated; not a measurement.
{"formula": "SrMo3O6(PO4)2", "space_group": "P2_1/m", "property": "dielectric response", "method": {"name": "r²SCAN+U (U = 2.7 eV on Mo) finite displacements for the vibrations and the Born charges, by forces and Berry phases, and HSE06 perturbation theory for the electronic permittivity, at 0 K, in its magnetic order", "program": "dft", "known_error": "In our tests of this method on magnetic insulators in which HSE06 gave a value, most of them with a U, the electronic permittivity was typically 5% from the measured one (12 crystals, whose mean errors reached 10%), and the static one typically 7% (15, many measured at room temperature, whose mean errors reached 21%), but no tested crystal had a moment on a 4d or 5d metal."}, "notes": ["Perturbation theory here doesn't take r²SCAN with spin, so the electronic permittivity is HSE06's, on the same structure.", "The indices and the reflectance, at normal incidence, hold well below the gap and above the vibrations, and the polarisability is by Clausius and Mossotti's relation. A single permittivity is a mean over directions, and the single index and the reflectance follow from the mean electronic permittivity. The principal indices are listed lowest first, and the birefringence is their spread.", "Tensors have x along a and y in the plane of a and b, and a Born tensor is that of the atom at its site's listed position, with a row for each direction of the field. An element's sites are numbered in the structure's order.", "The listed frequencies are harmonic, at Γ and transverse, with each degenerate set given once. Stability away from Γ wasn't calculated.", "The remaining notes are on the crystal's structure and ground state.", "The gap in r²SCAN+U may be too narrow, but a U on Mo or W can also open a gap in a crystal that is really a metal.", "r²SCAN+U can choose the wrong magnetic order, or give one to a crystal that really has none.", "A U can give moments to a compound with one d electron that really has none, as it does the metal SrVO₃, and VO₂, whose ions really pair."], "caution": "The crystal's structure or ground state is in some doubt; see the notes after the results.", "structure": {"cell": {"a": 8.36, "b": 6.441, "c": 10.668, "beta": 112.74}, "sites": [["Sr", "2e", 0.0111, 0.25, 0.2471], ["Mo", "2e", 0.3352, 0.25, 0.8766], ["Mo", "2e", 0.748, 0.25, 0.5126], ["Mo", "2e", 0.7613, 0.25, 0.8337], ["P", "2e", 0.3431, 0.25, 0.5612], ["P", "2e", 0.3785, 0.25, 0.1998], ["O", "2e", 0.2742, 0.25, 0.6739], ["O", "2e", 0.4377, 0.25, 0.0805], ["O", "2e", 0.5349, 0.25, 0.3331], ["O", "2e", 0.5412, 0.25, 0.6149], ["O", "2e", 0.5589, 0.25, 0.8848], ["O", "2e", 0.8717, 0.25, 0.7029], ["O", "2e", 0.8944, 0.25, 0.4392], ["O", "2e", 0.9289, 0.25, 0.9854], ["O", "4f", 0.2154, 0.0269, 0.861], ["O", "4f", 0.2594, 0.0637, 0.1921], ["O", "4f", 0.2648, 0.0633, 0.4664]], "relaxed_in": "r²SCAN+U (U = 2.7 eV on Mo)", "starting_structure": "a measured one from the Crystallography Open Database"}, "values": {"static_permittivity": 10.7, "electronic_permittivity": 3.53, "ionic_permittivity": 7.16, "refractive_index": 1.88, "principal_refractive_indices": [1.804, 1.815, 2.013], "birefringence": 0.209, "reflectance_below_the_gap": 0.093, "electronic_polarisability_Å3_per_formula_unit": 28.9, "static_permittivity_tensor": [[8.75, 0, -3.09], [0, 10.1, 0], [-3.09, 0, 13.2]], "electronic_permittivity_tensor": [[3.46, 0, -0.35], [0, 3.29, 0], [-0.35, 0, 3.84]], "born_charges_e": [{"site": "Sr", "mean": 3.1, "tensor": [[3.42, 0, 0.36], [0, 2.84, 0], [0.02, 0, 3.03]]}, {"site": "Mo1", "mean": 5.12, "tensor": [[5.19, 0, -1.12], [0, 3.74, 0], [-0.71, 0, 6.44]]}, {"site": "Mo2", "mean": 4.98, "tensor": [[3.87, 0, -1.15], [0, 5.15, 0], [-0.03, 0, 5.9]]}, {"site": "Mo3", "mean": 5.3, "tensor": [[5.46, 0, -0.65], [0, 5.17, 0], [-1.12, 0, 5.28]]}, {"site": "P1", "mean": 4.12, "tensor": [[3.49, 0, 0.19], [0, 4.62, 0], [-0.52, 0, 4.24]]}, {"site": "P2", "mean": 4.53, "tensor": [[3.5, 0, -0.29], [0, 4.68, 0], [-0.51, 0, 5.39]]}, {"site": "O1", "mean": -1.95, "tensor": [[-1.51, 0, 0.74], [0, -0.93, 0], [1.22, 0, -3.4]]}, {"site": "O2", "mean": -2.21, "tensor": [[-1.25, 0, 1.28], [0, -1.07, 0], [1.02, 0, -4.29]]}, {"site": "O3", "mean": -2.03, "tensor": [[-1.3, 0, -0.78], [0, -1.12, 0], [-1.39, 0, -3.66]]}, {"site": "O4", "mean": -1.84, "tensor": [[-2.49, 0, -0.21], [0, -1.17, 0], [-0.15, 0, -1.87]]}, {"site": "O5", "mean": -2.25, "tensor": [[-4.97, 0, 0.61], [0, -0.69, 0], [1.16, 0, -1.09]]}, {"site": "O6", "mean": -2.13, "tensor": [[-1.72, 0, 1.25], [0, -0.84, 0], [0.84, 0, -3.81]]}, {"site": "O7", "mean": -1.62, "tensor": [[-2.55, 0, 1.14], [0, -0.78, 0], [1.13, 0, -1.53]]}, {"site": "O8", "mean": -1.7, "tensor": [[-1.28, 0, -0.77], [0, -0.83, 0], [-0.74, 0, -2.98]]}, {"site": "O9", "mean": -1.52, "tensor": [[-1.34, -1.26, -0.17], [-1.07, -2.1, -0.29], [-0.08, 0.05, -1.1]]}, {"site": "O10", "mean": -2.11, "tensor": [[-1.54, -0.37, 0.07], [-0.8, -3.61, -0.19], [0.08, 0.12, -1.18]]}, {"site": "O11", "mean": -2.08, "tensor": [[-1.04, 0.01, -0.2], [-0.35, -3.67, -0.58], [-0.12, -0.84, -1.54]]}], "infrared_active_frequencies_cm-1": [65, 83, 103, 108, 111, 119, 129, 129, 149, 170, 173, 176, 193, 210, 210, 229, 233, 241, 242, 252, 270, 275, 277, 285, 291, 298, 314, 318, 347, 362, 362, 373, 395, 420, 465, 474, 514, 529, 542, 558, 582, 642, 654, 698, 827, 905, 936, 958, 967, 977, 979, 1015, 1027, 1055, 1080, 1120, 1164], "permittivity_that_each_adds": [0.59, 0.02, 0.04, 0.09, 0.24, 0.33, 0.55, 0.02, 0.38, 0.3, 0.0, 0.03, 0.02, 0.13, 0.18, 0.24, 0.89, 0.05, 0.08, 0.01, 0.34, 0.2, 0.14, 0.03, 0.01, 0.06, 0.11, 0.01, 0.02, 0.03, 0.33, 0.03, 0.02, 0.26, 0.07, 0.02, 0.1, 0.0, 0.0, 0.01, 0.04, 0.04, 0.04, 0.29, 0.09, 0.06, 0.01, 0.05, 0.04, 0.21, 0.07, 0.0, 0.14, 0.03, 0.04, 0.01, 0.07], "other_optical_frequencies_cm-1": [44, 62, 79, 85, 90, 91, 103, 109, 123, 127, 132, 139, 141, 171, 180, 195, 207, 208, 219, 221, 229, 239, 247, 257, 261, 272, 284, 301, 304, 318, 335, 336, 361, 379, 388, 404, 424, 468, 484, 513, 528, 552, 563, 589, 636, 657, 684, 798, 907, 932, 964, 967, 980, 988, 1021, 1031, 1053, 1062, 1114, 1156], "highest_polar_longitudinal_frequency_cm-1": 1219}, "ground_state": {"method": "r²SCAN+U", "program": "dft", "energy_above_hull_meV_per_atom": 1, "magnetic_order": "ferrimagnetic"}, "notes_on_the_results": {"notes": ["Of the 7.16 that the ions add to the mean permittivity, 0.89 comes from the vibration at 233 cm⁻¹ (kinetic energy 61% O and 36% Mo) and 0.59 from that at 65 cm⁻¹ (41% Sr, 39% O and 13% Mo). The polar vibrations' mean frequency, weighted by what each adds and taken over inverse squares, is 152 cm⁻¹.", "The lowest optical vibration's kinetic energy is 55% Sr, 28% O and 17% Mo, and the highest one's 69% O and 30% P.", "The structure's symmetry forbids piezoelectricity.", "For comparison, the crystal was relaxed again and calculated wholly in PBEsol, with a U of 4.38 eV on Mo. Its volume there is 0.2% smaller. Its gap on the k-mesh is then 1.93 eV. That gives a mean electronic permittivity of 3.89 and a static one of 11.3, with the lowest vibration at 42 cm⁻¹. That relaxation, and any run in PBEsol with phonons or Berry phases, count in this record's times, but not in its values.", "The remaining notes are on the crystal's structure and ground state.", "Its opposed Mo moments are equal, as in an antiferromagnet, and it counts as ferrimagnetic only because no symmetry relates their sites.", "A U works against bonds between atoms of Mo or W, and favours moments in their place. In this crystal, atoms of Mo or W have moments, and their polyhedra share edges or faces. Not all such neighbours really bond. But if these do, their moments, their couplings and the gap may be false, and a form with shorter bonds may be more stable. An oxide may also seem much more stable than it is: of 36 with such moments, the U lowered the energy above the hull in 28, and by over 100 meV per atom in 11."]}, "run_times": {"this_property": ["r²SCAN+U finite-difference Γ-point phonons with their ground state (40 atoms, 36 k-points, spin-polarised): 1.8 h on 16 vCPUs (AMD EPYC).", "r²SCAN+U single point with Berry-phase polarisation, 75 runs (40 atoms, 60 k-points, spin-polarised): 2.9 to 8.3 min each on 16 vCPUs (AMD EPYC), summing to 7.0 h.", "HSE06 single point (40 atoms, 12 k-points, spin-polarised): 4.9 min on 16 vCPUs (AMD EPYC).", "HSE06 DFPT permittivity and Born charges with their ground state (40 atoms, 12 k-points, spin-polarised): 63 min on 32 vCPUs (AMD EPYC).", "PBEsol+U single point, 3 runs (40 atoms, spin-polarised): from 15 s (24 k-points) to 33 s (72 k-points) on 16 vCPUs (AMD EPYC), summing to 64 s.", "PBEsol+U search for the lowest filling of the orbitals (40 atoms, 9 k-points, spin-polarised, light settings): 3.7 min on 4 vCPUs (AMD EPYC).", "PBEsol+U relaxation (40 atoms, 24 k-points, spin-polarised, 7 steps): 30 s on 16 vCPUs (AMD EPYC).", "PBEsol+U single point with band energies, 2 runs (40 atoms, 72 k-points, spin-polarised): 45 s (bands at 27 k-points) and 67 s (bands at 62 k-points) on 16 vCPUs (AMD EPYC).", "PBEsol+U DFPT Γ-point phonons, permittivity and Born charges with their ground state (40 atoms, 36 k-points, 96-point k-mesh for the field's response in a reduced basis, spin-polarised): 93 min on 16 vCPUs (AMD EPYC).", "Together these used 201 vCPU-hours."]}}